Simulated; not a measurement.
{"formula": "Cu2As2O7", "space_group": "C2/c", "property": "magnetic ordering temperature, exchange couplings and magnons", "method": {"name": "r²SCAN fit to collinear orders' energies, with a classical Monte Carlo", "program": "The DFT code and UppASD 6.0.2", "known_error": "Our tests had too few crystals with such spins to give its error."}, "notes": ["These values belong to the calculated collinear order, which may well not be the real one, and another order would have others.", "The couplings are from the energies of collinear orders, with the relaxed crystal held. 25 runs were made, in cells of up to 44 atoms. The k-meshes have 16 to 30 points.", "This fit gave KCuF₃ five times its measured temperature, so with spins on Cu its temperatures may be far too high.", "The Curie–Weiss temperature is much rougher than an ordering temperature, and can have the wrong sign where couplings compete.", "A coupling's neighbours are the number of such pairs that an atom of its first site has, on average.", "With the same couplings, quantum spins S would have mean-field and Curie–Weiss temperatures (S + 1)/S times as large as these classical ones.", "The remaining notes are on the crystal's structure and ground state.", "r²SCAN can choose the wrong magnetic order, or give one to a crystal that really has none."], "caution": "Some of these results are doubtful; see the notes after them.", "structure": {"cell": {"a": 7.386, "b": 8.226, "c": 9.827, "beta": 112.06}, "sites": [["Cu", "8f", 0.0334, 0.1835, 0.4899], ["As", "8f", 0.1945, 0.4854, 0.7061], ["O", "4e", 0, 0.5848, 0.25], ["O", "8f", 0.1136, -0.0001, 0.6306], ["O", "8f", 0.1573, 0.3417, 0.1145], ["O", "8f", 0.2324, 0.3309, 0.6089]], "relaxed_in": "r²SCAN", "starting_structure": "a measured one from the Crystallography Open Database"}, "values": {"neel_temperature_K": 60, "mean_field_temperature_K": 115, "curie_weiss_temperature_K": -113, "model_keeps_the_order": null, "magnon_bandwidth_meV": null, "mean_spins_with_what_they_induce_μB": {"Cu": 1.0}, "chief_couplings": [{"pair": "Cu–Cu", "distance_Å": 3.08, "neighbours": 1, "spins": "opposed", "J_meV": -14.3}, {"pair": "Cu–Cu", "distance_Å": 3.32, "neighbours": 1, "spins": "parallel", "J_meV": 1.4}, {"pair": "Cu–Cu", "distance_Å": 5.03, "neighbours": 2, "spins": "parallel", "J_meV": -0.26}, {"pair": "Cu–Cu", "distance_Å": 5.24, "neighbours": 1, "spins": "opposed", "J_meV": -5.6}, {"pair": "Cu–Cu", "distance_Å": 6.4, "neighbours": 2, "spins": "opposed", "J_meV": -2.4}, {"pair": "Cu–Cu", "distance_Å": 6.47, "neighbours": 2, "spins": "opposed", "J_meV": -2.3}, {"pair": "Cu–Cu", "distance_Å": 7.25, "neighbours": 2, "spins": "parallel", "J_meV": -0.29}]}, "measured": ["The measured magnetic order is antiferromagnetic, down to 2 K, by magnetisation and specific heat, on a single crystal (Arango et al., arXiv:1110.0447, 2011).", "The measured Néel temperature is about 10 K, from the magnetic susceptibility, on a single crystal (Arango et al., arXiv:1110.0447, 2011).", "A real order can be non-collinear, or repeat over a longer distance than any of the few arrangements that are calculated."], "ground_state": {"method": "r²SCAN", "program": "dft", "energy_above_hull_meV_per_atom": 1, "magnetic_order": "antiferromagnetic"}, "notes_on_the_results": {"notes": ["They are fitted to E = −Σ J e·e over pairs of unit vectors, so a positive J favours parallel spins. There are 16 couplings, out to 7.4 Å, which take in those of longer bonds. Of the couplings, 9 are too small to tell from none, and taken as none. The fit misses the energies by 0.24 meV per spin, where those energies span 31 meV per spin.", "All of one atom's couplings add up to: Cu +29.6 meV. In such a sum each counts as positive where it favours this order. In the model, parallel spins lie 29 meV per spin above this order, with the structure held.", "Cooled in UppASD, the model ends in a spiral or canted state, 0.10 meV per spin below this order. That gain is 0.7% of the cooled state's energy. In that state the Cu–Cu pairs at 3.32 Å that are parallel in this order have a mean cosine of +0.65, and the Cu–Cu pairs at 7.25 Å that are parallel in this order have a mean cosine of −0.37. The gain is under twice what the fit misses its own energies by, so it doesn't show which state is really lower.", "In a classical Monte Carlo (UppASD) the cooled state orders at 60 K, against 115 K in mean field. That state isn't the collinear order that was calculated, but is nearly level with it and has no net moment either, so its temperatures are taken for the crystal's.", "The remaining notes are on the crystal's structure and ground state.", "Without a U, the gap in r²SCAN of a compound with moments on an open d shell can be several times too narrow."]}, "run_times": {"this_property": ["r²SCAN single point, 22 runs (spin-polarised): from 16 s (22 atoms, 30 k-points) to 1.9 min (44 atoms, 20 k-points) on 16 vCPUs, summing to 14 min.", "r²SCAN single point, 3 runs (22 atoms, 30 k-points, spin-polarised): 35 to 56 s each on 4 vCPUs (AMD EPYC), summing to 2.5 min.", "UppASD, classical Heisenberg Monte Carlo temperature scan with the model's ground state (8 spins and 44 couplings per cell, supercells of some thousands of spins): 1.7 min on 16 vCPUs (AMD EPYC).", "Together these used 4.4 vCPU-hours."]}}